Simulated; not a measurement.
{"formula": "Cs2RbMnO4", "space_group": "Imm2", "property": "band gap and magnetic moments under pressure", "method": {"name": "r²SCAN+U (U = 1.7 eV on Mn), from cells of slightly less and more volume with the shape and atoms relaxed, at 0 K", "program": "dft", "known_error": "In our tests of r²SCAN on nine mostly stiff crystals without moments, the gap's dE/d ln V was on average 1.0 eV from the measured one and its dE/dP 7 meV per GPa, though a soft crystal's error per GPa can be many times that, and those tests say nothing of a magnet's slopes."}, "notes": ["The remaining notes are on the crystal's structure and ground state.", "In our tests on oxides, the gap in r²SCAN with a U missed measured ones by 0.5 eV on average, and was about as often too wide as too narrow.", "r²SCAN+U can choose the wrong magnetic order, or give one to a crystal that really has none."], "caution": "Some of these results are doubtful; see the notes after them.", "structure": {"cell": {"a": 6.342, "b": 8.558, "c": 6.704}, "sites": [["Cs", "4d", 0, 0.242, 0], ["Rb", "2a", 0, 0, 0.5092], ["Mn", "2b", 0, 0.5, 0.4442], ["O", "4c", 0.2843, 0, 0.7945], ["O", "4d", 0, 0.3349, 0.5838]], "relaxed_in": "r²SCAN+U (U = 1.7 eV on Mn)", "starting_structure": "a calculated one from the Open Quantum Materials Database"}, "values": {"gap_slope_with_pressure_meV_per_GPa": 8.1, "gap_slope_with_log_volume_eV": -0.2, "least_direct_gap_slope_with_log_volume_eV": -0.05, "log_moment_slope_with_log_volume": 0.07, "hydrostatic_bulk_modulus_GPa": 24.7}, "ground_state": {"method": "r²SCAN+U", "program": "dft", "energy_above_hull_meV_per_atom": 38, "band_gap_eV": 2.32, "magnetic_order": "ferromagnetic", "kind_of_order_is_decided_in_this_method": false}, "notes_on_the_results": {"notes": ["With 2% less and more volume (steps of 0.02 in ln V), and the shape and atoms relaxed, in the same magnetic order, the pressure changes by +0.52 and −0.47 GPa, which is a bulk modulus of 24.7 GPa. Each 1% of volume changes a by 0.38%, b by 0.21% and c by 0.41%.", "The r²SCAN+U gap changes by +4 meV when squeezed and by −4 meV when stretched, so dE/d ln V is −0.20 eV and dE/dP is 8.1 meV per GPa.", "The least direct gap changes by +1 meV when squeezed and by −1 meV when stretched, so its dE/d ln V is −0.05 eV and its dE/dP is 2.2 meV per GPa.", "The integral of the spin density's size, which is 0.29 μB per atom, changes by −0.15% when squeezed and by +0.15% when stretched, so d ln m/d ln V is 0.07. The net moment doesn't change.", "A slope of under 1 eV in the volume is within the method's error, so even its sign is unsure.", "The remaining notes are on the crystal's structure and ground state.", "The magnetic order is undecided, since the lowest states are too close to rank with confidence.", "The gap depends on the order: in r²SCAN+U and on the same k-points, another state, with opposed spins and no net moment, has a gap that is 0.12 eV wider."]}, "run_times": {"this_property": ["r²SCAN+U relaxation in a fixed cell, 6 runs (8 atoms, 192 k-points, spin-polarised): from 6 s (1 step) to 48 s (2 steps) on 16 vCPUs, summing to 2.4 min.", "r²SCAN+U single point with band energies, 3 runs (8 atoms, 192 k-points, bands at 58 k-points, spin-polarised): 16 to 49 s each on 16 vCPUs (Intel Xeon), summing to 85 s.", "Together these used 61 vCPU-minutes."]}}